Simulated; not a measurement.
{"formula": "PbPdBr6", "space_group": "C2/c", "property": "refractive index and optical absorption", "method": {"name": "r²SCAN+rVV10 by independent particles, moved to HSE06's gap, without excitons, local fields, phonons or spin–orbit coupling", "program": "dft", "known_error": "In our tests on 54 crystals with direct gaps over 1.2 eV, it missed the refractive index measured below the gap by 3% on average, while Abbe numbers were about a quarter too high, and absorption near the edge was often only half the measured."}, "notes": ["If p, d or f levels of Pb form a band edge, spin–orbit coupling mixes them, which can brighten a weak or forbidden transition, though not one that parity forbids, and can shrink the spread between polarisations.", "The onsets share the error of HSE06's gap. In our tests on nine compounds of Pd, Pt or Ir without moments, none an oxide, fluoride or chloride, HSE06 missed the measured gap by 0.3 eV on average, either way.", "In our tests on five halides of Tl or Pb, HSE06's gap with the coupling was 0.4 to 1.0 eV narrower than the measured one.", "The remaining notes are on the crystal's structure and ground state.", "In our tests on compounds of Rh, Ir, Pd, Pt or Au with oxygen or a halogen, the gap in r²SCAN+rVV10 was typically 30 to 50% narrower than HSE06's, which may itself be too wide."], "caution": "Some of these results are doubtful; see the notes after them.", "structure": {"cell": {"a": 9.701, "b": 9.085, "c": 10.612, "beta": 87.88}, "sites": [["Pb", "4e", 0, 0.0688, 0.25], ["Pd", "4c", 0.25, 0.25, 0], ["Br", "8f", 0.009, 0.3162, 0.0646], ["Br", "8f", 0.1985, 0.2805, 0.774], ["Br", "8f", 0.1867, 0.0142, 0.4973]], "relaxed_in": "r²SCAN+rVV10", "starting_structure": "a calculated one from the Alexandria database"}, "values": {"refractive_index_at_long_wavelengths": 2.75, "electronic_permittivity": 7.58, "refractive_index_at_589_nm": 3.96, "refractive_index_at_589_nm_by_polarisation": {"at 12° from a": 3.9, "at 14° from c": 3.71, "along b": 4.3}, "birefringence_at_long_wavelengths": 0.142, "birefringence_at_589_nm": 0.591, "abbe_number": null, "onset_of_direct_absorption_at_1_per_μm_eV": 1.75, "onset_above_band_gap_eV": 0.06, "onset_of_direct_absorption_at_10_per_μm_eV": 1.97, "direct_absorption_at_589_nm_per_μm": 24, "efficiency_of_an_ideal_solar_cell_0.5_μm_thick_by_direct_absorption_percent": 27.0}, "ground_state": {"method": "r²SCAN+rVV10", "program": "dft", "energy_above_hull_meV_per_atom": 8, "magnetic_order": "none"}, "notes_on_the_results": {"notes": ["Every transition is moved up by 0.57 eV, which makes the least direct gap 1.70 eV, as in HSE06. That is also its band gap, to within 0.02 eV.", "The transition across r²SCAN+rVV10's least direct gap, at Γ, is weak: its Kane energy 2|p|²/m is 0.41 eV, as a mean over polarisations. The first transition at that point whose mean Kane energy is 1 eV or more lies 0.73 eV higher.", "Some polarisation reaches 1 per μm at 1.71 eV, and at 1.93 eV all of them do, a spread of 0.22 eV. The first polarisation lies at 30° from a and the last at 17° from c, 79° apart.", "Up to 9 eV, the mean ε₂, smoothed by 0.1 eV, has peaks of 14 at 2.4 eV and 7.2 at 5.8 eV.", "Light of 589 nm lies above the direct gap, so the index there is the real part of a complex one, which we haven't tested and which can change fast with the wavelength. The mean index doesn't rise from 656 nm to 486, where it is 3.83 and 2.43, so it has no Abbe number.", "Sunlight (AM1.5G) offers 22.7 mA/cm² above the band gap of 1.69 eV, of which a film 500 nm thick on a mirror, with no reflection at its front, absorbs 21.1. With only the radiative loss of a perfect absorber with that gap, a film's efficiency would be 27.0%.", "Spin–orbit coupling, which is left out, narrows the least direct gap by 0.14 eV, and may move the onsets by as much.", "The remaining notes are on the crystal's structure and ground state.", "The crystal's relaxation moved far from the starting structure.", "The crystal lies 8 meV per atom above another structure of this formula, one from our own calculations in space group P4_2/m."]}, "run_times": {"this_property": ["HSE06 single point with band energies (16 atoms, 32 k-points, bands at 2 k-points): 14 s on 32 vCPUs (AMD EPYC).", "r²SCAN+rVV10 single point with independent-particle optics (16 atoms, 36 k-points, 18-point k-mesh for the optics, 167 bands, k·p interpolation between the k-points): 1.7 min on 4 vCPUs (Intel Xeon).", "r²SCAN+rVV10 single point with independent-particle optics (16 atoms, 36 k-points, 1 k-point for the optics, 36 empty bands): 45 s on 4 vCPUs (Intel Xeon).", "Together these used 17 vCPU-minutes."]}}